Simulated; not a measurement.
{"formula": "GdRu2SiP", "space_group": "I4mm", "property": "orbital make-up of the electronic states", "method": {"name": "r²SCAN, with Löwdin's projections of the states", "program": "our DFT code", "known_error": "In our tests on 61 crystals, our DFT code and VASP agreed within 0.05 eV on a centre and 1 point on a share nine times in ten, but another choice of orbitals often changes a share by 10 to 60% of itself, and typically moves a centre by 0.1 eV, or by 0.3 for an early metal's d and 0.7 for a metal's p."}, "notes": ["Our DFT code projects the states on free atoms' orbitals, made orthogonal by Löwdin's method, and our own script averages over energy, so counts and shares are approximate.", "A shell's centre is the mean energy of the middle 80% of its filled states, over all its element's atoms, and its marks are the means around their 10% and 90% points. Its count includes its share of the bonds, so a formally empty shell has one too.", "r²SCAN puts Gd's filled 4f states about 3 eV too high, and its empty ones too low.", "Energies are from the Fermi level, and states are counted down to −12 eV, or −17 for Gd 5d, Si 3p and P 3p. A shell may have gaps between its marks, so its centre is a mean and needn't be a level. Weight in a distant band can pull a mark far out, and the centre too.", "Densities of states are of both spins, and are converged to about 5%, except beside narrow peaks and in dips. Those at the Fermi level are averaged over about 0.1 eV, so beside a steep edge they take in its tail.", "The rest of the states lies in shells that aren't named, such as most elements' outer s, or in no orbital, as between the atoms. Most metals' empty p shells aren't projected on, so their neighbours' counts and shares take in part of that weight.", "The d shell of Gd is wide enough to take in part of the neighbours' states, so its weight in the filled states and at the Fermi level can be too high.", "These states are calculated without spin–orbit coupling, which would split Gd 4f.", "The remaining notes are on the crystal's structure and ground state.", "r²SCAN can choose the wrong magnetic order in a metal."], "values": {"filled_shells": {"Gd 5d": {"electrons_per_atom": 2.1, "centre_eV": -3.05, "lower_mark_eV": null, "upper_mark_eV": -0.5}, "Gd 4f": {"electrons_per_atom": 7.1, "centre_eV": -5.21, "lower_mark_eV": -5.4, "upper_mark_eV": -5.1}, "Ru 4d": {"electrons_per_atom": 7.4, "centre_eV": -2.83, "lower_mark_eV": -5.6, "upper_mark_eV": -1.0}, "Si 3p": {"electrons_per_atom": 2.7, "centre_eV": -3.96, "lower_mark_eV": -6.6, "upper_mark_eV": -1.6}, "P 3p": {"electrons_per_atom": 3.4, "centre_eV": -4.98, "lower_mark_eV": -6.9, "upper_mark_eV": -2.1}}, "states_at_the_fermi_level_per_eV_per_atom": 0.32, "mean_states_per_eV_per_atom_in_ranges_from_the_fermi_level": {"−1.5 to 0 eV": 0.6, "−0.3 to 0 eV": 0.37, "0 to 0.3 eV": 0.3, "0 to 1.5 eV": 0.41}, "shares_at_the_fermi_level_percent": {"Ru 4d": 43, "Gd 5d": 26, "P 3p": 7, "Si 3p": 7, "Gd 4f": 3, "the rest": 15}, "states_at_the_fermi_level_per_eV_per_atom_of_its_element": {"Gd 5d": 0.41, "Gd 4f": 0.041, "Ru 4d": 0.35, "Si 3p": 0.11, "P 3p": 0.11}}, "structure": {"cell": {"a": 4.104, "c": 9.613}, "sites": [["Gd", "2a", 0, 0, 0], ["Ru", "4b", 0, 0.5, 0.2457], ["Si", "2a", 0, 0, 0.3695], ["P", "2a", 0, 0, 0.6296]], "relaxed_in": "r²SCAN", "starting_structure": "a calculated one from the Open Quantum Materials Database"}, "ground_state": {"method": "r²SCAN", "program": "our DFT code", "energy_above_hull_meV_per_atom": 0, "magnetic_order": "antiferromagnetic"}, "notes_on_the_results": {"notes": ["Part of Gd 5d lies far down, among the s bands, which pull its lower mark down to −8.5 eV, so that isn't given as a value.", "Within 1.5 eV of the Fermi level the density of states, per eV and atom and averaged over about 0.1 eV, is highest (0.90) at −1.20 eV. Within 1.5 eV of the Fermi level it is lowest (0.30) at +0.30 eV."]}, "run_times": {"this_property": ["Our DFT code, r²SCAN single point with density of states (10 atoms, 10×10×10 k-mesh, 17×17×17 k-mesh for the density of states, spin-polarised): 5.0 min on 16 vCPUs (AMD EPYC)."]}}